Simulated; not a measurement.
{"formula": "Ba4CaCu2O6(CO3)", "space_group": "Amm2", "property": "second-order optical susceptibility", "method": {"name": "r²SCAN perturbation theory to third order, for the electrons at low frequency with the ions held", "program": "The DFT code, with our own scripts for the figures over directions", "known_error": "In our tests on CdTe, ZnGeP₂, GaAs and ZnO, whose gaps in r²SCAN are under 1.5 eV, the largest entries were 1.2, 1.2, 1.35 and 3.2 times those measured with infrared light (ZnO's by Zu et al., arXiv:2304.14532), and a smaller entry was far rougher."}, "notes": ["The response has local fields but no excitons, and keeps r²SCAN's own gap, which is about 0.6 eV on its k-mesh, though a mesh can miss the band edges.", "d is half of χ⁽²⁾, in Voigt's notation with x, y and z along a, b and c. Symmetry, and Kleinman's at low frequency, gives the entries that aren't listed, and all change sign in the inverted crystal.", "A powder's d is Kurtz and Perry's root mean square over orientations, which ignores phase matching. The largest d is a size, without its sign.", "Miller's ratio is the powder's d over the cube of the mean linear susceptibility.", "Copper's filled 3d levels lie too high in r²SCAN, which often makes the gap far too narrow, so the electrons' response may be several times too large."], "caution": "Some of these results are doubtful; see the notes after them.", "values": {"powder_d_pm_per_V": 3.94, "largest_d_with_pump_and_harmonic_polarised_alike_pm_per_V": 6.95, "light_polarised_for_that_d": "at θ = 50° from z and φ = 0° from x", "d_pm_per_V": {"d31": -5.42, "d33": -3.09, "d32": 0.74}, "refractive_indices_for_light_polarised": {"along a": 1.952, "along b": 2.04, "along c": 2.064}, "miller_ratio_pm_per_V": 0.135}, "structure": {"cell": {"a": 8.188, "b": 8.032, "c": 8.271}, "sites": [["Ba", "8f", 0.2333, 0.2479, 0], ["Ca", "2a", 0, 0, 0.254], ["Cu", "2a", 0, 0, 0.7512], ["Cu", "2b", 0.5, 0, 0.2672], ["C", "2b", 0.5, 0, 0.7776], ["O", "2a", 0, 0, 0.5295], ["O", "2a", 0, 0, 0.9748], ["O", "2b", 0.5, 0, 0.9342], ["O", "4c", 0.2812, 0, 0.2641], ["O", "4c", 0.3624, 0, 0.702], ["O", "4d", 0, 0.2253, 0.7513]], "relaxed_in": "r²SCAN", "starting_structure": "a calculated one from the Materials Project"}, "ground_state": {"method": "r²SCAN", "program": "dft", "energy_above_hull_meV_per_atom": 0, "magnetic_order": "none"}, "notes_on_the_results": {"notes": ["The remaining notes are on the crystal's structure and ground state.", "At its size, the gap in r²SCAN is typically 20 to 40% too narrow, by our tests, and can be under half the real one."]}, "run_times": {"this_property": ["r²SCAN DFPT Raman tensors and χ⁽²⁾ with their ground state (17 atoms, 48 k-points, 100-point k-mesh for the density and further k-points of its own for the field's response): 20 min on 16 vCPUs (Intel Xeon)."]}}